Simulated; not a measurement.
{"formula": "C10H12IN3O", "space_group": "P-1", "property": "relaxed structure and formation energy", "method": {"name": "r²SCAN+rVV10", "program": "dft", "known_error": "On molecular and organic crystals with hydrogen in our tests, none with a Hubbard U, it put 14 formation energies 0.1 eV per atom below their measured enthalpies, and made volumes 5% too small, on average. Its competing phases and elements may have used any of our builds. Put on one zero, their energies agreed within 0.13 meV per atom in nine of ten, but about one magnetic run in fifty ended in another state."}, "notes": ["The values with spin–orbit coupling rest on a further run, with no atom moved. All the others leave it out.", "The hull is built from a list of measured and predicted phases of these elements, in the same method. Most of those were relaxed by a learned potential and then loosely by DFT, which in a few left the potential's cell as it was.", "The formation energy leaves out zero-point energy, which matters with so much hydrogen, and in our tests those of compounds rich in N–H bonds lay 0.06 to 0.19 eV per atom below their measured enthalpies.", "The cohesive energy is relative to free atoms, and not to free molecules.", "An organic compound can lie far above the hull and still keep, since its bonds change only over high barriers.", "The groups are judged by their atoms' distances, and leave out bonds to metals.", "A label such as C1 counts that element's sites, in the structure's order.", "The formation energy is relative to graphite, H₂ molecules, O₂ molecules, N₂ molecules and solid I₂.", "Our list of phases has no other structure of this formula, so none was compared.", "In a crystal of molecules, the gap in r²SCAN+rVV10 was typically 35 to 45% narrower than by G₀W₀ in our tests.", "With spin–orbit coupling a gap in r²SCAN+rVV10 is usually too narrow, so it needn't be nearer the real one than the gap without."], "values": {"formation_energy_eV_per_atom": -0.174, "energy_above_hull_meV_per_atom": 166, "cohesive_energy_eV_per_atom": 4.76, "band_gap_eV": 2.6, "gap_is_direct": false, "least_direct_gap_eV": 2.63, "density_g_per_cm3": 1.91, "volume_Å3_per_atom": 10.19, "magnetic_order": "none", "formation_energy_with_spin_orbit_eV_per_atom": -0.173, "band_gap_with_spin_orbit_eV": 2.39, "least_direct_gap_with_spin_orbit_eV": 2.41, "covalent_groups_of_non_metals_per_formula_unit": {"C10H10N3": 1, "H2O": 1}, "dimensions_of_bonding": 0, "is_polar": false, "nearest_neighbours_Å": {"H–O": 0.98, "H–N": 1.03, "C–H": 1.08, "C–N": 1.34, "H–I": 2.51}, "neighbours": {"C1, C2, C3, C7, C8 and C10": "1 H at 1.08 to 1.09 Å and 2 C at 1.37 to 1.41 Å (C–C–C 118 to 121°)", "C4 and C9": "1 H at 1.08 to 1.09 Å, 1 N at 1.34 to 1.35 Å and 1 C at 1.37 to 1.38 Å (N–C–C 121 to 123°)", "C5 and C6": "2 N at 1.34 to 1.38 Å and 1 C at 1.40 to 1.41 Å", "H1 and H7": "1 O at 0.98 Å, facing 1 I at 2.51 to 2.58 Å (O–H···I 162 to 175°)", "H2, H3, H4, H5, H9, H10, H11 and H12": "1 C at 1.08 to 1.09 Å", "H6": "1 N at 1.03 Å, facing 1 O at 1.70 Å (N–H···O 172°)", "H8": "1 N at 1.04 Å, facing 1 N at 1.84 Å (N–H···N 132°)", "O": "2 H at 0.98 Å (105° apart)", "N1": "2 C at 1.34 Å (118° apart)", "N2 and N3": "1 H at 1.03 to 1.04 Å and 2 C at 1.35 to 1.38 Å (C–N–C 123 to 128°)", "I": "2 H at 2.51 and 2.58 Å (92° apart)"}, "lowest_mixture_of_other_formulas": [{"formula": "C", "share_of_atoms": 0.37}, {"formula": "NH3·H2O", "space_group": "Pbca", "share_of_atoms": 0.259, "formation_energy_eV_per_atom": -0.675}, {"formula": "NH4I", "space_group": "P4/nmm", "share_of_atoms": 0.222, "formation_energy_eV_per_atom": -0.499, "structure_is_from": "the Materials Project"}, {"formula": "NH3", "space_group": "P2_13", "share_of_atoms": 0.148, "formation_energy_eV_per_atom": -0.365, "structure_is_from": "the Materials Project"}], "energy_above_that_mixture_meV_per_atom": 166}, "structure": {"cell": {"a": 7.206, "b": 8.804, "c": 9.414, "alpha": 104.17, "beta": 106.82, "gamma": 92.13}, "sites": [["C", "2i", 0.101, 0.331, 0.2933], ["C", "2i", 0.1201, 0.215, 0.1692], ["C", "2i", 0.1337, 0.2995, 0.4346], ["C", "2i", 0.1714, 0.0712, 0.1929], ["C", "2i", 0.1827, 0.1494, 0.4462], ["C", "2i", 0.271, 0.9837, 0.6263], ["C", "2i", 0.3031, 0.9738, 0.7782], ["C", "2i", 0.3616, 0.8384, 0.8157], ["C", "2i", 0.3599, 0.725, 0.5582], ["C", "2i", 0.3906, 0.7106, 0.7042], ["H", "2i", -0.0069, 0.3365, 0.8272], ["H", "2i", 0.0601, 0.4446, 0.278], ["H", "2i", 0.0965, 0.2375, 0.0577], ["H", "2i", 0.1214, 0.3856, 0.5349], ["H", "2i", 0.1902, 0.9763, 0.1015], ["H", "2i", 0.1896, 0.2025, 0.674], ["H", "2i", 0.2074, 0.4158, 0.8948], ["H", "2i", 0.2772, 0.8725, 0.4117], ["H", "2i", 0.2793, 0.0746, 0.8608], ["H", "2i", 0.384, 0.8276, 0.9317], ["H", "2i", 0.379, 0.6357, 0.4631], ["H", "2i", 0.4388, 0.6039, 0.7337], ["O", "2i", 0.1198, 0.3348, 0.8085], ["N", "2i", 0.2019, 0.0376, 0.3284], ["N", "2i", 0.2106, 0.1149, 0.5862], ["N", "2i", 0.301, 0.8589, 0.522], ["I", "2i", 0.3405, 0.6443, 0.142]], "relaxed_in": "r²SCAN+rVV10", "before_relaxation": {"source": "a measured one from the Crystallography Open Database", "space_group": "P-1", "cell": {"a": 7.374, "b": 8.901, "c": 9.501, "alpha": 104.35, "beta": 108.23, "gamma": 90.83}, "sites": [["C", "2i", 0.1047, 0.3307, 0.3019], ["C", "2i", 0.1232, 0.2155, 0.1788], ["C", "2i", 0.1359, 0.2989, 0.4424], ["C", "2i", 0.1728, 0.0724, 0.2021], ["C", "2i", 0.1833, 0.1491, 0.4539], ["C", "2i", 0.2705, 0.9821, 0.6319], ["C", "2i", 0.3004, 0.9699, 0.7829], ["C", "2i", 0.3583, 0.8348, 0.8192], ["C", "2i", 0.3615, 0.7262, 0.5644], ["C", "2i", 0.3901, 0.7095, 0.7085], ["H", "2i", 0.0202, 0.3341, 0.8356], ["H", "2i", 0.0708, 0.4303, 0.2892], ["H", "2i", 0.1022, 0.235, 0.0813], ["H", "2i", 0.1257, 0.3757, 0.5283], ["H", "2i", 0.1865, 0.9942, 0.1185], ["H", "2i", 0.2, 0.189, 0.663], ["H", "2i", 0.2142, 0.3971, 0.8927], ["H", "2i", 0.279, 0.876, 0.43], ["H", "2i", 0.2806, 0.0545, 0.8583], ["H", "2i", 0.3774, 0.8255, 0.9202], ["H", "2i", 0.3831, 0.6435, 0.4882], ["H", "2i", 0.4304, 0.6158, 0.7336], ["O", "2i", 0.1255, 0.3336, 0.8189], ["N", "2i", 0.2027, 0.0383, 0.3376], ["N", "2i", 0.2097, 0.1137, 0.5931], ["N", "2i", 0.3021, 0.8603, 0.5288], ["I", "2i", 0.3383, 0.6484, 0.1505]]}}, "measured": ["Measured at 100 K: a = 7.374 Å, b = 8.901 Å, c = 9.501 Å, α = 104.35°, β = 108.23° and γ = 90.83° (Journal of Materials Chemistry C, 2014; COD 7233868). The relaxed volume is 3.6% smaller. In the measured cell, the relaxed fractional coordinates put every atom but H within 0.10 Å of its measured place, and every H within 0.23 Å. A measured place of H is often rough, above all where it was found with X-rays, which hardly see H and put it too near the atom that it is bonded to."], "notes_on_the_results": {"notes": ["DFT reaches this structure both by itself and after a learned potential has taken the relaxation's first steps. No distortion of lower symmetry was looked for, except any that an order of spins or orbitals brings, so the crystal may be unstable against one.", "The strongest bonds, judged by their lengths, form separate C₁₀H₁₀N₃ and H₂O groups and single I atoms, and the shortest contact between those is H–O at 1.70 Å. Between atoms other than H it is O–N at 2.73 Å.", "No moments survive from a start with parallel spins.", "The band gap is indirect, from Γ to the zone-boundary point k = (0, 0.5, −0.5). The least direct gap lies at the zone-boundary point k = (0, 0.5, −0.5). Here k is in the reciprocal axes of the conventional cell."]}, "run_times": {"relaxation_and_ground_state": ["The learned potential PET-MAD, first guess at the structure, which DFT may not use (54 atoms): 44 s on 4 vCPUs (AMD EPYC).", "r²SCAN+rVV10 single point, 3 runs (54 atoms, 18 k-points): from 11 s to 19 s (spin-polarised) on 16 vCPUs (Intel Xeon), summing to 47 s.", "r²SCAN+rVV10 relaxation, 4 runs (54 atoms): from 7 s (16 k-points, 2 steps) to 49 s (80 k-points, 2 steps) on 16 vCPUs, summing to 93 s.", "r²SCAN+rVV10 single point with band energies, 2 runs (54 atoms, 16 k-points): 13 s (bands at 14 k-points) and 21 s (bands at 76 k-points) on 16 vCPUs (Intel Xeon).", "r²SCAN+rVV10+SOC single point with band energies, 2 runs (54 atoms, 18 k-points): 28 s (bands at 12 k-points) and 39 s (with a search for the band edges over many further k-points) on 16 vCPUs (Intel Xeon).", "Together these used 67 vCPU-minutes."]}}